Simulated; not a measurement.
{"formula": "InGa2As3", "space_group": "Cc", "property": "point defect", "of": {"defect": "O on As's site", "site": ["As", "4a", 0.364, 0.4071, 0.1102]}, "method": {"name": "r²SCAN+rVV10 supercell at one k-point, searched from several starting structures in PBEsol, corrected for its size, and set against HSE06's band edges", "program": "VASP 6.6.1, with our DFT code for the band edges and the permittivity, and pydefect 0.10.1 for the correction", "known_error": "Twenty donors' levels were 0.15 eV from measured ones on average, but the seven deeper than 0.1 eV were 0.4 off and the worst 1.4; formation energies were 0.5 eV off for Schottky and Frenkel pairs, nearly all in halides, and a like calculation of neutral oxygen vacancies was 0.8 eV off."}, "notes": ["Charges from +1 to −3 were calculated, in a supercell of 48 atoms whose images lie 10.8 Å apart. There, at one mean-value k-point, away from Γ, VASP relaxed 21 defect structures with PBEsol, and then, with r²SCAN+rVV10, the best at each charge that the defect held. A relaxation stops, often at its first step in the second functional, once it is predicted to gain under 4 meV more in the first or 8 meV in the second, and that gain is counted. One that runs out of steps may have up to 50 meV left. The size correction (after Kumagai and Oba) uses a static permittivity of 14.3 to 14.4 by axis. Of three sites it is on the one that is lowest at a charge of +1, by 0.35 and 0.40 eV in PBEsol. Its other charges were started only there, and on another site its levels may differ.", "O₂ is taken as no richer than at 1000 K and 1 bar, and all else is at 0 K.", "Only the nearest neighbours are listed, so longer bonds may be left out."], "caution": "Some of these results are doubtful; see the notes after them.", "structure": {"cell": {"a": 7.085, "b": 12.295, "c": 7.073, "beta": 109.27}, "sites": [["In", "4a", 0, 0.086, 0], ["Ga", "4a", 0.0003, 0.417, -0.0001], ["Ga", "4a", 0.4992, 0.246, -0.0006], ["As", "4a", 0.364, 0.4071, 0.1102], ["As", "4a", 0.3675, 0.2399, 0.6302], ["As", "4a", 0.3918, 0.0817, 0.1321]], "relaxed_in": "r²SCAN+rVV10", "starting_structure": "a calculated one from the Alexandria database"}, "values": {"host_band_gap_eV": 1.01, "stable_charges": [1, -1], "transition_levels": [{"charges": "+1/-1", "above_valence_band_eV": 0.66, "below_conduction_band_eV": 0.35}], "formation_energy_with_fermi_level_at_valence_band_top_eV": {"+1": 1.35, "0": 2.11, "-1": 2.67}, "formation_energy_with_fermi_level_in_mid_gap_eV": 1.85, "growth_for_these_energies": {"favours_the_defect": "most", "chemical_potentials_from_elements_at_0_K_eV": {"O": -3.47, "As": -0.72}, "in_equilibrium_with": ["the phases into which the crystal would decompose, in its place", "elemental In", "solid GaAs from the Materials Project", "solid InAs from the Materials Project", "solid Ga₂O₃ from the Materials Project"]}, "capture_of_a_carrier": {"charge_before": -1, "captures": "hole", "zero_phonon_line_eV": 0.55, "relaxation_energy_eV": 0.24, "mean_phonon_energy_meV": 18, "huang_rhys_factor": 13.6, "classical_barrier_to_nonradiative_capture_eV": 0.1, "emission_peak_if_radiative_eV": 0.31, "emission_width_at_300_K_eV": 0.27}}, "ground_state": {"method": "r²SCAN+rVV10", "program": "our DFT code", "energy_above_hull_meV_per_atom": 11, "magnetic_order": "none"}, "notes_on_the_results": {"notes": ["Aligned by the mean electrostatic potential, HSE06's valence-band top lies 0.15 eV below r²SCAN+rVV10's, and its conduction-band bottom 0.23 eV above r²SCAN+rVV10's, whose gap is 0.63 eV with the supercell's settings. Unless it is said below, a deep level stays put while those edges move, so its depth changes by that edge's shift.", "The level (+1/−1) takes more than one electron at once (negative U), and there the charge 0 lies 0.10 eV higher.", "At a charge of +1, it has 2 Ga at 2.09 Å and 2 In at 2.37 to 2.40 Å, where As had 2 Ga at 2.44 Å and 2 In at 2.61 Å. At a charge of −1, it has 2 Ga at 1.91 Å and 1 In at 2.37 Å, where As had 2 Ga at 2.44 Å and 2 In at 2.61 Å (of which 1 In is now 3.03 Å away), and lies 0.8 Å off the site, and one In atom has moved 0.7 Å towards the defect's site.", "These energies put the crystal 11 meV per atom above its competing phases of other formulas, which is within the functional's error, so it is taken as level with them, which narrows the chemical potentials' range or fixes them.", "At a charge of −1 the defect can capture a hole from the valence-band top, which frees 0.55 eV. The atoms then move, by 7.0 amu^½ Å in mass-weighted distance, and give 0.24 eV to phonons, so the emission peaks at 0.31 eV. Of that relaxation, 0.02 eV is the correction for the cell's size, mostly for the ions' polarisation beyond it. The motion and its forces are only those within the cell. By the forces that set off that motion, the phonons' mean energy is 18 meV, and so the Huang–Rhys factor is 14. That makes the band 0.16 eV wide at half its height in the cold, and 0.27 eV at 300 K. The two states' parabolas cross 0.10 eV up, which is the classical barrier to capture without light. Any error in HSE06's gap passes into these energies. This capture is at the level (0/−1), 0.55 eV above the valence-band top and 0.46 eV below the conduction-band bottom. That isn't among the levels above, since the state at a charge of 0 misses being stable by 0.10 eV where it comes nearest. In that state, with one unpaired electron and 49% of the atoms' spin on two In, one O and one As, it has 2 Ga at 2.04 Å and 2 In at 2.35 to 2.42 Å, where As had 2 Ga at 2.44 Å and 2 In at 2.61 Å. Stiff modes rule the phonons' mean energy, so the Huang–Rhys factor is a lower bound. In our tests in GaN, this method's emission peaks were 0.15 to 0.9 eV too low.", "With the Fermi level at the valence-band top, the formation energy is 4.79 eV at a charge of −2 and 6.16 eV at −3. By these runs those charges are never stable, and in a larger cell the defect may not keep them.", "The remaining notes are on the crystal's structure and ground state.", "At its size, the gap in r²SCAN+rVV10 is typically 20 to 40% too narrow, by our tests, and can be under half the real one."]}, "run_times": {"this_property": ["Our DFT code, r²SCAN single point, 2 runs (12 atoms): 11 s (36 k-points) and 29 s (135 k-points) on 4 vCPUs (AMD EPYC).", "Our DFT code, r²SCAN single point with band energies (12 atoms, 100 k-points, bands at 150 k-points): 32 s on 16 vCPUs (AMD EPYC).", "Our DFT code, r²SCAN single point with band energies, 2 runs (12 atoms): 19 s (4×4×4 k-mesh, bands at 4 k-points) and 25 s (100 k-points, bands at 5 k-points) on 4 vCPUs (AMD EPYC).", "Our DFT code, HSE06 single point with band energies (12 atoms, 4×4×4 k-mesh, bands at 2 k-points): 3.1 min on 16 vCPUs (AMD EPYC).", "Our DFT code, r²SCAN DFPT Γ-point phonons, permittivity and Born charges with their ground state (12 atoms, 135 k-points, further k-points of its own for the field's response): 3.8 min on 16 vCPUs (AMD EPYC).", "pydefect, finite-size charge corrections, 23 runs: 1 to 3 s each on 4 vCPUs (AMD EPYC), summing to 54 s.", "Its runs, timed or not, include those on the perfect crystal, and any on an element, but not those behind its hull of competing phases."]}}